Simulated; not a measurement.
{"formula": "MnInCl6", "space_group": "C2", "property": "orbital make-up of the electronic states", "method": {"name": "r²SCAN+U+rVV10 (U = 1.7 eV on Mn), with Löwdin's projections of the states", "program": "our DFT code", "known_error": "In our tests on eleven compounds of Cr to Ni, VASP's U, which acts on other orbitals than our DFT code's, gave the d states 1 to 9 points more of the valence edge, in one made the lowest empty state another band's, and moved the d states' centre up by up to 0.4 eV and the anion's p down by up to 0.6 in the five where those were compared, while another choice of orbitals often changes a share by 10 to 60% of itself."}, "notes": ["Our DFT code projects the states on free atoms' orbitals, made orthogonal by Löwdin's method, and our own script averages over energy, so counts and shares are approximate.", "A shell's centre is the mean energy of the middle 80% of its filled states, over all its element's atoms, and its marks are the means around their 10% and 90% points. Its count includes its share of the bonds, so a formally empty shell has one too.", "Energies are from the valence-band top, and states are counted down to −12 eV, or −17 for In 5s, In 5p and Cl 3p. A shell may have gaps between its marks, so its centre is a mean and needn't be a level. Weight in a distant band can pull a mark far out, and the centre too.", "The U lowers the filled states of the shell that it acts on and raises the empty ones, so these figures depend on its size.", "The shares of the highest filled and the lowest empty state are means over any states that are degenerate with them. Those within 0.3 eV can differ, since a flatter band nearby can outweigh that state.", "The rest of the states lies in shells that aren't named, such as most elements' outer s, or in no orbital, as between the atoms. Most metals' empty p shells aren't projected on, so their neighbours' counts and shares take in part of that weight.", "These states are calculated without spin–orbit coupling, which would split In 5p.", "The remaining notes are on the crystal's structure and ground state.", "In our tests on five chlorides and bromides, the gap in r²SCAN with a U was up to 1.5 eV too narrow.", "r²SCAN+U+rVV10 can choose the wrong magnetic order, or give one to a crystal that really has none."], "caution": "The crystal's structure or ground state is in some doubt; see the notes after the results.", "structure": {"cell": {"a": 6.132, "b": 11.066, "c": 6.087, "beta": 106.92}, "sites": [["Mn", "2a", 0, 0, 0], ["In", "2a", 0, 0.6759, 0], ["Cl", "4c", 0.2267, 0.8387, 0.2452], ["Cl", "4c", 0.2367, 0.0053, 0.7712], ["Cl", "4c", 0.2441, 0.152, 0.2476]], "relaxed_in": "r²SCAN+U+rVV10 (U = 1.7 eV on Mn)", "starting_structure": "a calculated one from the Open Quantum Materials Database"}, "values": {"filled_shells": {"Mn 3d": {"electrons_per_atom": 5.1, "centre_eV": -3.93, "lower_mark_eV": -4.9, "upper_mark_eV": -1.6}, "In 5s": {"electrons_per_atom": 0.8, "centre_eV": -6.89, "lower_mark_eV": -15.2, "upper_mark_eV": -4.3}, "In 5p": {"electrons_per_atom": 1.4, "centre_eV": null, "lower_mark_eV": null, "upper_mark_eV": -2.4}, "Cl 3p": {"electrons_per_atom": 5.4, "centre_eV": -2.3, "lower_mark_eV": -4.4, "upper_mark_eV": -1.0}}, "shares_within_0.3_eV_of_the_valence_band_top_percent": {"Cl 3p": 74, "Mn 3d": 24, "the rest": 1}, "shares_within_0.3_eV_of_the_conduction_band_bottom_percent": {"Cl 3p": 60, "Mn 3d": 38, "the rest": 2}, "shares_of_the_highest_filled_state_percent": {"Cl 3p": 75, "Mn 3d": 23, "In 5p": 1, "the rest": 1}, "shares_of_the_lowest_empty_state_percent": {"Cl 3p": 56, "Mn 3d": 40, "In 5p": 1, "the rest": 3}, "other_spins_edge_below_the_valence_band_top_eV": 0.84, "other_spins_edge_above_the_conduction_band_bottom_eV": 2.48, "top_and_bottom_have_opposite_spins": false}, "ground_state": {"method": "r²SCAN+U+rVV10", "program": "our DFT code", "energy_above_hull_meV_per_atom": 17, "magnetic_order": "ferromagnetic", "kind_of_order_is_decided_in_this_method": false}, "notes_on_the_results": {"notes": ["Part of In 5p lies far down, among the s bands, which pull its lower mark down to −15.0 eV, and can pull its centre too, which comes out at −8.12 eV, so neither is given as a value.", "The remaining notes are on the crystal's structure and ground state.", "The magnetic order is undecided, since the lowest states are too close to rank with confidence.", "The gap depends on the order: in r²SCAN+U+rVV10 and on the same k-points, another state, with opposed spins and no net moment, has a gap that is 0.13 eV wider.", "The electrons with a U may settle in several states, and this is the lowest that a search found in this cell."]}, "run_times": {"this_property": ["Our DFT code, r²SCAN+U+rVV10 single point with density of states (8 atoms, 180 k-points, 1,210-point k-mesh for the density of states, spin-polarised): 1.9 min on 16 vCPUs (Intel Xeon)."]}}